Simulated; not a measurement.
{"formula": "YMoO4", "space_group": "C2/c", "property": "band gap and magnetic moments under pressure", "method": {"name": "r²SCAN+U (U = 2.7 eV on Mo), from cells of slightly less and more volume with the shape and atoms relaxed, at 0 K", "program": "dft", "known_error": "In our tests of r²SCAN on nine mostly stiff crystals without moments, the gap's dE/d ln V was on average 1.0 eV from the measured one and its dE/dP 7 meV per GPa, though a soft crystal's error per GPa can be many times that, and those tests say nothing of a magnet's slopes."}, "notes": ["The remaining notes are on the crystal's structure and ground state.", "The gap in r²SCAN+U may be too narrow, but a U on Mo or W can also open a gap in a crystal that is really a metal.", "r²SCAN+U can choose the wrong magnetic order, or give one to a crystal that really has none.", "A U can give moments to a compound with one d electron that really has none, as it does the metal SrVO₃, and VO₂, whose ions really pair."], "caution": "The crystal's structure or ground state is in some doubt; see the notes after the results.", "values": {"gap_slope_with_pressure_meV_per_GPa": -8.6, "gap_slope_with_log_volume_eV": 1.38, "least_direct_gap_slope_with_log_volume_eV": 1.42, "log_moment_slope_with_log_volume": 0.19, "hydrostatic_bulk_modulus_GPa": 161}, "structure": {"cell": {"a": 6.959, "b": 10.999, "c": 5.062, "beta": 131}, "sites": [["Y", "4e", 0, 0.1317, 0.25], ["Mo", "4e", 0, 0.6005, 0.25], ["O", "8f", 0.1472, 0.2936, 0.6431], ["O", "8f", 0.2421, 0.4663, 0.2065]], "relaxed_in": "r²SCAN+U (U = 2.7 eV on Mo)", "starting_structure": "a calculated one from the Alexandria database"}, "ground_state": {"method": "r²SCAN+U", "program": "dft", "energy_above_hull_meV_per_atom": 0, "band_gap_eV": 1.08, "magnetic_order": "antiferromagnetic"}, "notes_on_the_results": {"notes": ["With 2% less and more volume (steps of 0.02 in ln V), and the shape and atoms relaxed, in the same magnetic order, the pressure changes by +3.37 and −3.05 GPa, which is a bulk modulus of 161 GPa. Each 1% of volume changes a by 0.34%, b by 0.45% and c by 0.24%, and the angles too.", "The r²SCAN+U gap changes by −28 meV when squeezed and by +27 meV when stretched, so dE/d ln V is 1.38 eV and dE/dP is −8.6 meV per GPa.", "The least direct gap changes by −28 meV when squeezed and by +29 meV when stretched, so its dE/d ln V is 1.42 eV and its dE/dP is −8.8 meV per GPa.", "The integral of the spin density's size, which is 0.18 μB per atom, changes by −0.39% when squeezed and by +0.38% when stretched, so d ln m/d ln V is 0.19.", "The remaining notes are on the crystal's structure and ground state.", "A U works against bonds between atoms of Mo or W, and favours moments in their place: in our tests with r²SCAN, it removed the pairs of MoO₂'s measured structure, and took the real La₂Mo₂O₇ from 9 to 67 meV per atom above the hull. Here such atoms have moments and lie near enough to bond, so those moments, the structure and any gap may be false, and the crystal may seem more stable than it is."]}, "run_times": {"this_property": ["r²SCAN+U relaxation in a fixed cell, 9 runs (24 atoms, 160 k-points, spin-polarised): from 2.1 min (3 steps) to 6.3 min (8 steps) on 16 vCPUs, summing to 36 min.", "r²SCAN+U single point with band energies, 3 runs (24 atoms, 160 k-points, spin-polarised): from 33 s (bands at 66 k-points) to 70 s (bands at 60 k-points) on 16 vCPUs, summing to 2.6 min.", "Together these used 10 vCPU-hours."]}}